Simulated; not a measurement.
{"material": "amorphous Zr₅₈Ta₃₀Si₁₂ oxide", "nominal_atomic_percent": {"O": 68.25, "Si": 3.81, "Ta": 9.52, "Zr": 18.41}, "how_its_cells_were_made": "The learned potential PET-MAD-S 1.6 cooled 6 melts of about 104 atoms (starting temperature 4000 to 4500 K) at 88 to 99 K/ps, with its pressure corrected to DFT's, to 45% of their starting temperature, and then to 300 K in a few ps. VASP, in r²SCAN+rVV10 without spin, then relaxed each glass's atoms and volume at 0 K. Springs kept the hot anions from pairing. So fast a quench leaves more disorder than a real glass has, and the composition may really crystallise or unmix.", "cell": "Number 4 of 6. One cell's values scatter about the glass's.", "atoms_in_the_cell": {"O": 71, "Si": 4, "Ta": 10, "Zr": 19}, "structure": {"method": "A learned potential's quench, last relaxed in r²SCAN+rVV10 by our DFT code.", "cubic_cell_side_angstrom": 10.962, "positions_angstrom": {"O": [[5.43, 5.78, 2.06], [0.57, 0.78, 6.28], [6.8, 7.63, 7.34], [8.85, 0.16, 6.03], [4.97, 9.5, 8.56], [9.0, 4.2, 9.73], [3.44, 4.03, 3.24], [5.71, 3.29, 2.15], [2.75, 10.68, 7.99], [9.02, 2.69, 5.17], [0.43, 9.35, 4.66], [8.38, 5.31, 6.06], [2.37, 10.62, 0.99], [1.03, 8.4, 1.04], [7.69, 7.5, 1.1], [7.2, 1.91, 9.38], [4.23, 4.2, 7.6], [9.86, 0.59, 0.41], [5.85, 8.43, 4.91], [2.15, 8.46, 9.28], [0.23, 2.66, 9.69], [10.32, 7.56, 3.11], [5.52, 8.82, 2.22], [10.35, 6.47, 7.23], [8.05, 9.84, 8.5], [1.4, 2.07, 0.98], [3.8, 9.64, 5.92], [6.94, 5.08, 8.42], [4.2, 6.07, 10.9], [2.29, 4.51, 5.72], [5.61, 0.62, 4.88], [8.69, 7.99, 5.11], [0.58, 10.48, 2.52], [5.95, 0.57, 2.35], [1.2, 0.0, 9.92], [9.37, 9.3, 1.31], [10.26, 9.22, 7.24], [9.85, 3.17, 0.94], [7.44, 6.67, 3.52], [2.17, 2.62, 7.68], [4.83, 1.51, 8.36], [6.49, 2.84, 4.42], [9.79, 0.77, 8.44], [10.65, 4.51, 4.7], [5.86, 5.59, 5.16], [3.78, 1.96, 1.7], [5.14, 3.32, 10.63], [6.34, 7.76, 9.86], [10.37, 9.1, 10.02], [0.75, 6.25, 9.99], [0.84, 1.78, 3.64], [1.31, 6.92, 4.51], [9.07, 6.98, 9.28], [4.25, 7.29, 7.84], [3.85, 2.37, 5.73], [7.3, 10.29, 10.89], [3.38, 0.54, 3.72], [2.28, 4.63, 0.32], [7.89, 9.74, 3.33], [9.9, 3.88, 7.38], [2.21, 6.56, 2.22], [6.46, 0.25, 6.99], [8.42, 4.34, 2.9], [9.25, 1.13, 3.18], [3.0, 8.98, 3.35], [6.96, 2.77, 6.96], [0.59, 4.25, 2.31], [1.47, 7.92, 6.89], [3.81, 8.51, 0.18], [4.89, 0.39, 10.64], [7.59, 1.89, 0.85]], "Si": [[9.52, 4.13, 5.84], [3.08, 3.52, 6.69], [5.64, 7.94, 8.41], [9.23, 10.45, 7.53]], "Ta": [[6.94, 7.07, 5.49], [0.67, 3.61, 0.34], [3.02, 8.73, 7.41], [2.08, 0.94, 2.39], [8.79, 5.32, 8.26], [5.67, 1.74, 0.83], [8.55, 8.06, 2.83], [1.36, 8.26, 3.01], [7.3, 1.56, 5.69], [0.25, 10.18, 0.47]], "Zr": [[8.16, 0.1, 1.78], [9.1, 2.21, 10.17], [5.74, 3.45, 8.59], [1.71, 5.02, 3.87], [6.6, 4.77, 3.43], [0.92, 1.2, 8.19], [10.65, 0.28, 4.62], [0.17, 7.66, 8.71], [4.65, 2.23, 3.72], [2.31, 6.88, 0.12], [3.24, 10.16, 10.18], [9.91, 3.17, 3.07], [10.62, 7.68, 5.6], [5.52, 7.45, 0.85], [4.88, 9.78, 3.77], [4.37, 0.57, 6.68], [8.39, 8.59, 10.42], [6.42, 0.1, 9.08], [4.15, 4.42, 1.2]]}}, "density": {"method": "The volume that VASP's r²SCAN+rVV10 gave after the learned potential's quench.", "known_error": "It was 4% from the measured density (root mean square) in 45 oxide glasses and dense films.", "g_per_cm3": 6.04}, "thermal_conductivity": {"method": "Calculated by the harmonic theory of Allen and Feldman, in r²SCAN+rVV10 without spin, by our plane-wave PAW DFT code. That relaxed the cell's atoms again at its volume, to 0.003 eV/Å, and found its force constants by perturbation theory, at 500 eV and Γ. They were interpolated to 4×4×4 wavevectors, with the long-ranged forces of the Born charges. A mode's diffusivity sums its couplings to the others by the heat flux, and we gave that sum's delta function a Gaussian's standard deviation of 1.1 meV, which is four spacings of the lower half of the modes. The modes have Bose–Einstein statistics, and the structure is frozen at every temperature. Anharmonicity, the long free paths of sound waves, any electrons' heat and a film's interfaces are left out.", "known_error": "It usually reads low, and it failed its check on films. For about 55 bulk oxide glasses at room temperature, it gave a median 0.8 of the measured value, and 0.65 to 1.1 for eight in ten. About a quarter of those were measured as diffusivities, which we multiplied by our own heat capacities. For 19 oxide and nitride films the median was 0.8 too, but that range was 0.5 to 1.6, and it predicted the changes between one laboratory's films no better than assuming none. In–Zn and In–Ga–Zn oxides read 0.45 to 0.75, and no oxide of Hf or Zr could be checked. Other temperatures are nearly unchecked, and the cold values can be much lower still, as Si₃N₄'s was at 100 K.", "cautions": ["Some of these results are doubtful; see the notes after them."], "at_300_k_w_per_m_k": 0.862, "along_x_y_and_z_at_300_k_w_per_m_k": [0.874, 0.794, 0.92], "by_temperature_w_per_m_k": {"100 K": 0.415, "150 K": 0.583, "200 K": 0.706, "250 K": 0.797, "300 K": 0.862, "400 K": 0.946, "500 K": 0.994, "600 K": 1.02}, "notes_on_the_results": {"cautions": ["In this cell, some interpolated modes away from Γ are imaginary, and are left out.", "In this cell, halving or doubling the Gaussian changes the value at 100 K by 12%."]}}, "dielectric_response": {"method": "Perturbation theory in r²SCAN+rVV10 by our DFT code, on a shifted 2×2×2 mesh, with the ions' part from the harmonic modes at Γ. One soft mode can dominate that part in a cell.", "known_error": "These weren't themselves checked against measurements. In 356 oxide cells both constants were a median 2% above those of a method in VASP, whose static constant erred by about 25% against measured oxides. That one was 1.6 to 1.8 times too high for five of nine films with much La or Zr, and only 0.4 to 0.6 of the four highest measured constants, those of Nb₂O₅, SrTa₂O₆, LaLuO₃ and a bismuth borate.", "electronic_dielectric_constant": 4.33, "static_dielectric_constant": 17.4, "mean_born_charges_e": {"O": -2.41, "Si": 3.69, "Ta": 5.8, "Zr": 5.16}}, "run_times": ["r²SCAN+rVV10 relaxation, perturbation theory with a field and Allen–Feldman sums in our DFT code (104 atoms): 554 s on 16 vCPUs (AMD EPYC)."]}